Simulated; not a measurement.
{"formula": "YAsO", "space_group": "Imm2", "property": "band gap", "method": {"name": "HSE06, without phonons or spin–orbit coupling", "program": "dft", "known_error": "In our tests HSE06 closed several narrow gaps, of up to 0.3 eV, and an optical one of 0.75 eV. A zero can also be false where the real crystal has a lower symmetry."}, "notes": ["The calculation keeps the crystal's symmetry, so it could miss a gap that needs orbitals or charges to order, or atoms to pair."], "structure": {"cell": {"a": 3.938, "b": 14.19, "c": 3.96}, "sites": [["Y", "4d", 0, 0.174, 0], ["As", "2a", 0, 0, 0.4982], ["As", "2b", 0, 0.5, 0.4138], ["O", "4d", 0, 0.2494, 0.5005]], "relaxed_in": "r²SCAN", "starting_structure": "a guess, made by putting other elements into another crystal's structure, and relaxing or resizing it with learned potentials"}, "values": {"band_gap_eV": 0.0}, "ground_state": {"method": "r²SCAN", "program": "dft", "energy_above_hull_meV_per_atom": 8, "band_gap_eV": 0.0, "magnetic_order": "none"}, "run_times": {"this_property": ["HSE06 single point with band energies (6 atoms, 147 k-points, bands at 6 k-points): 1.8 min on 16 vCPUs (AMD EPYC)."]}}